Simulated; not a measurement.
{"material": "amorphous Ti₀.₆Ca₀.₄O₁.₆ on monolayer MoS₂", "family": "amorphous insulators on monolayer channels", "design": {"channel": "MoS2", "host": "Ti", "guest": "Ca", "share": 0.4, "nitrogen": 0}, "what": "one cell of amorphous Ti₀.₆Ca₀.₄O₁.₆", "formula": "Ca16Ti24O64", "method": "Quenched from the melt with the learned potential PET-MAD, which also gave the vibrations, and relaxed with its cell in r²SCAN (our DFT code). The gap with vibrations is from one snapshot, so its difference from the gap at rest is noisy. A gap is at Γ. It passes over one filled level for every 20 anions, and up to as many empty ones that are spread over fewer than ten atoms. The optical permittivity is from r²SCAN in VASP.", "check_against_measurements": {"summary": "This method failed its check, against 20 barriers for holes by photoemission on MoS₂ and WS₂ of one or more layers. A change of insulator was 1.31 eV off (root mean square), where 0.5 was allowed and predicting no change gives 1.28. The values were 1.0 eV off, and the worst, one each of TiO₂ and ZnO, 2.5 eV. Three changes of channel on silica were 0.95 eV off, against 0.57. Six conduction edges by internal photoemission were from 0.4 eV too low to 1.4 eV too high. These figures are from before hydrogen was tethered to the anions in the melt. The channel's gap, which the barrier for electrons subtracts, is unchecked, as are the density, the permittivity and the bonds.", "properties": {}}, "caveats": ["By our own rule, a cell is partly crystallised if its cations' strongest Bragg peak is over half a perfect crystal's. Glassy ones have 0.15 to 0.4 of it, and some lie between.", "The hybrid's gaps of these glasses can miss those of real films by about 2 eV either way. Silica's is 9.9 eV against a measured 8.9 (Afanas'ev and Stesmans, 2000)."], "quench_ps": 14.1, "partly_crystallised": false, "density_g_cm3": 3.322, "optical_permittivity_zz": 3.965, "gap_ev": {"r2scan": 3.492, "hse06": 4.781, "dielectric_dependent_pbe0": 5.573, "dielectric_dependent_pbe0_with_vibrations": 5.343}, "cations": {"Ca": {"anions_around": 6.375, "median_bond_angstrom": 2.394}, "Ti": {"anions_around": 5.25, "median_bond_angstrom": 1.906}}, "largest_force_left_ev_angstrom": 0.041, "structure_from_learned_potential": {"lattice_angstrom": [[11.192, 0.0, 0.0], [0.0, 11.192, 0.0], [0.0, 0.0, 11.192]], "sites_fractional": [["O", 0.0669, 0.7288, 0.9633], ["Ca", 0.5166, 0.5683, 0.4957], ["Ti", 0.8192, 0.8579, 0.9606], ["O", 0.8201, 0.0205, 0.2384], ["Ca", 0.5415, 0.0966, 0.5082], ["O", 0.7901, 0.1048, 0.777], ["O", 0.0121, 0.2006, 0.6544], ["Ca", 0.2364, 0.2427, 0.3169], ["O", 0.951, 0.2621, 0.1168], ["O", 0.5408, 0.5566, 0.0822], ["Ti", 0.512, 0.2946, 0.2821], ["O", 0.4385, 0.8752, 0.4189], ["O", 0.0548, 0.478, 0.9916], ["O", 0.1779, 0.8253, 0.4759], ["Ti", 0.6968, 0.651, 0.8142], ["Ti", 0.9208, 0.8155, 0.244], ["O", 0.2726, 0.1227, 0.1346], ["O", 0.0451, 0.9762, 0.739], ["Ti", 0.9699, 0.6075, 0.9068], ["O", 0.0931, 0.477, 0.6462], ["O", 0.6174, 0.4222, 0.5946], ["Ca", 0.3964, 0.8969, 0.8577], ["O", 0.1537, 0.4058, 0.2173], ["Ti", 0.1059, 0.8679, 0.8618], ["O", 0.3721, 0.062, 0.6306], ["O", 0.7522, 0.2913, 0.9545], ["O", 0.5209, 0.6623, 0.3055], ["O", 0.3212, 0.2869, 0.7383], ["O", 0.2288, 0.831, 0.7572], ["O", 0.2334, 0.3062, 0.9754], ["Ti", 0.9022, 0.3597, 0.004], ["Ti", 0.4338, 0.6322, 0.9559], ["Ti", 0.6736, 0.9755, 0.1666], ["O", 0.5108, 0.319, 0.9635], ["O", 0.7732, 0.7712, 0.3509], ["O", 0.996, 0.6793, 0.2425], ["O", 0.5698, 0.8545, 0.1981], ["Ti", 0.9666, 0.2729, 0.5021], ["O", 0.0071, 0.6608, 0.7571], ["Ca", 0.1952, 0.7511, 0.1205], ["Ti", 0.356, 0.2184, 0.0354], ["O", 0.2605, 0.8673, 0.2697], ["O", 0.6453, 0.9819, 0.3672], ["O", 0.5601, 0.2258, 0.728], ["O", 0.0462, 0.9144, 0.1919], ["Ti", 0.3128, 0.7577, 0.4113], ["Ca", 0.4745, 0.4151, 0.7673], ["O", 0.1914, 0.9473, 0.9617], ["Ti", 0.776, 0.671, 0.4906], ["Ti", 0.5866, 0.8227, 0.3717], ["Ca", 0.6196, 0.1353, 0.9284], ["O", 0.9311, 0.6107, 0.5094], ["Ti", 0.4152, 0.1588, 0.7498], ["Ti", 0.9466, 0.5304, 0.661], ["O", 0.6227, 0.743, 0.5159], ["Ca", 0.0314, 0.5037, 0.3506], ["O", 0.8182, 0.6727, 0.9339], ["O", 0.5632, 0.9886, 0.7602], ["Ti", 0.4197, 0.5575, 0.2292], ["Ti", 0.7123, 0.9665, 0.7211], ["O", 0.808, 0.8039, 0.1212], ["O", 0.8564, 0.3776, 0.5964], ["O", 0.4542, 0.4393, 0.3449], ["O", 0.7624, 0.6229, 0.665], ["Ti", 0.6356, 0.4053, 0.0217], ["Ca", 0.1924, 0.9855, 0.604], ["O", 0.6472, 0.4971, 0.8607], ["O", 0.3103, 0.5539, 0.0813], ["Ca", 0.2191, 0.6432, 0.6893], ["O", 0.6479, 0.2676, 0.4023], ["O", 0.0065, 0.2058, 0.8944], ["Ti", 0.822, 0.9954, 0.4123], ["Ca", 0.4078, 0.9994, 0.2375], ["Ti", 0.957, 0.1073, 0.7787], ["Ca", 0.1314, 0.3304, 0.784], ["Ca", 0.8009, 0.234, 0.2491], ["Ca", 0.7407, 0.3369, 0.7536], ["O", 0.3699, 0.7655, 0.0056], ["O", 0.4301, 0.1724, 0.3547], ["O", 0.8877, 0.139, 0.4348], ["O", 0.703, 0.9666, 0.9978], ["Ca", 0.7103, 0.627, 0.1883], ["O", 0.748, 0.9767, 0.5639], ["O", 0.3456, 0.6588, 0.5338], ["Ti", 0.1952, 0.4368, 0.0727], ["O", 0.5511, 0.7135, 0.8527], ["O", 0.7623, 0.832, 0.7992], ["O", 0.3529, 0.5644, 0.8323], ["O", 0.6364, 0.3478, 0.1775], ["Ca", 0.0675, 0.0831, 0.0614], ["O", 0.9562, 0.8979, 0.4015], ["O", 0.4073, 0.1051, 0.914], ["O", 0.9095, 0.4595, 0.8216], ["O", 0.1004, 0.3236, 0.4458], ["Ti", 0.1257, 0.9279, 0.3456], ["O", 0.7134, 0.544, 0.4064], ["O", 0.876, 0.3669, 0.3803], ["Ti", 0.7281, 0.3919, 0.4765], ["O", 0.1646, 0.0672, 0.4011], ["O", 0.3914, 0.321, 0.1653], ["O", 0.5784, 0.1039, 0.1497], ["O", 0.2888, 0.634, 0.2941], ["O", 0.9465, 0.9494, 0.9388], ["O", 0.811, 0.4727, 0.0762]]}, "structure_after_r2scan": {"lattice_angstrom": [[11.006, 0.027, 0.275], [0.027, 11.362, 0.213], [0.275, 0.213, 11.26]], "sites_fractional": [["O", 0.0616, 0.7354, 0.9484], ["Ca", 0.5081, 0.5583, 0.4969], ["Ti", 0.8267, 0.8599, 0.9542], ["O", 0.8146, 0.0345, 0.236], ["Ca", 0.5496, 0.1015, 0.5056], ["O", 0.796, 0.103, 0.7797], ["O", 0.0042, 0.2091, 0.6537], ["Ca", 0.2301, 0.2357, 0.3122], ["O", 0.9521, 0.2643, 0.1039], ["O", 0.5363, 0.5527, 0.0929], ["Ti", 0.506, 0.2966, 0.2871], ["O", 0.4227, 0.8721, 0.4242], ["O", 0.0502, 0.4879, 0.9891], ["O", 0.1692, 0.8104, 0.4731], ["Ti", 0.6968, 0.6547, 0.8147], ["Ti", 0.9228, 0.81, 0.2439], ["O", 0.2641, 0.1252, 0.1366], ["O", 0.0749, 0.9887, 0.7274], ["Ti", 0.9682, 0.6123, 0.8998], ["O", 0.0991, 0.4843, 0.6383], ["O", 0.6181, 0.4256, 0.6014], ["Ca", 0.4023, 0.8987, 0.867], ["O", 0.1402, 0.397, 0.2117], ["Ti", 0.1156, 0.8772, 0.8541], ["O", 0.3864, 0.0684, 0.6352], ["O", 0.753, 0.2969, 0.9531], ["O", 0.4795, 0.6677, 0.3165], ["O", 0.327, 0.2932, 0.7331], ["O", 0.2447, 0.8287, 0.7568], ["O", 0.2383, 0.3161, 0.9752], ["Ti", 0.899, 0.3684, 0.9999], ["Ti", 0.4352, 0.6303, 0.9641], ["Ti", 0.6721, 0.9732, 0.1681], ["O", 0.5083, 0.321, 0.9703], ["O", 0.7735, 0.7619, 0.3453], ["O", 0.0078, 0.6807, 0.2398], ["O", 0.5824, 0.8393, 0.2044], ["Ti", 0.9656, 0.2748, 0.4998], ["O", 0.0059, 0.6614, 0.7473], ["Ca", 0.1845, 0.7567, 0.11], ["Ti", 0.3559, 0.2239, 0.0389], ["O", 0.261, 0.8455, 0.264], ["O", 0.64, 0.9745, 0.3667], ["O", 0.567, 0.2304, 0.7412], ["O", 0.0488, 0.9139, 0.1907], ["Ti", 0.3083, 0.7377, 0.4073], ["Ca", 0.4748, 0.416, 0.7794], ["O", 0.1987, 0.9434, 0.9593], ["Ti", 0.7699, 0.6655, 0.4837], ["Ti", 0.5746, 0.8231, 0.3764], ["Ca", 0.6215, 0.1351, 0.9316], ["O", 0.9288, 0.6094, 0.5021], ["Ti", 0.4189, 0.1644, 0.7531], ["Ti", 0.9491, 0.535, 0.6547], ["O", 0.6133, 0.7343, 0.5133], ["Ca", 0.0571, 0.5129, 0.3587], ["O", 0.8131, 0.6747, 0.9355], ["O", 0.5683, 0.994, 0.7762], ["Ti", 0.3987, 0.5532, 0.2397], ["Ti", 0.717, 0.9747, 0.7217], ["O", 0.8237, 0.8051, 0.1165], ["O", 0.8593, 0.3848, 0.5941], ["O", 0.4479, 0.4379, 0.3495], ["O", 0.7609, 0.6279, 0.6645], ["Ti", 0.6332, 0.4053, 0.0263], ["Ca", 0.2305, 0.9627, 0.5902], ["O", 0.6436, 0.5029, 0.8672], ["O", 0.3005, 0.5575, 0.0926], ["Ca", 0.2228, 0.6418, 0.7037], ["O", 0.6468, 0.2739, 0.4086], ["O", 0.0215, 0.1975, 0.8869], ["Ti", 0.8223, 0.004, 0.4061], ["Ca", 0.392, 0.0009, 0.249], ["Ti", 0.968, 0.1047, 0.7781], ["Ca", 0.1322, 0.3288, 0.7696], ["Ca", 0.81, 0.2453, 0.2518], ["Ca", 0.7445, 0.3418, 0.7549], ["O", 0.3718, 0.7621, 0.0121], ["O", 0.4303, 0.1691, 0.3576], ["O", 0.8976, 0.1417, 0.4263], ["O", 0.7107, 0.9648, 0.9996], ["Ca", 0.7029, 0.6398, 0.1793], ["O", 0.738, 0.9949, 0.56], ["O", 0.3401, 0.6534, 0.5402], ["Ti", 0.1885, 0.4403, 0.0702], ["O", 0.5511, 0.7194, 0.8559], ["O", 0.7716, 0.8386, 0.7959], ["O", 0.3529, 0.5642, 0.8471], ["O", 0.6333, 0.325, 0.1749], ["Ca", 0.0694, 0.083, 0.0577], ["O", 0.9483, 0.8984, 0.3979], ["O", 0.4026, 0.1143, 0.9173], ["O", 0.911, 0.4623, 0.8215], ["O", 0.1075, 0.3212, 0.4482], ["Ti", 0.1272, 0.9137, 0.3443], ["O", 0.7056, 0.5428, 0.4015], ["O", 0.8805, 0.3712, 0.3808], ["Ti", 0.7283, 0.3949, 0.4777], ["O", 0.1883, 0.0452, 0.3891], ["O", 0.3854, 0.3182, 0.1747], ["O", 0.5612, 0.0828, 0.1401], ["O", 0.2576, 0.6056, 0.3163], ["O", 0.9536, 0.9566, 0.9234], ["O", 0.8004, 0.4712, 0.079]]}, "run_times": ["r²SCAN and HSE06 on the channel in our DFT code, 2 runs (3 to 12 atoms): 8 to 30 s each on 16 vCPUs (AMD EPYC, Intel Xeon).", "melt, quench and vibrations of the glass with PET-MAD, 6 runs (104 atoms): 1,650 to 1,858 s each on 4 vCPUs (AMD EPYC).", "r²SCAN relaxation of the glass in our DFT code, 6 runs (104 atoms): 216 to 1,390 s each on 16 vCPUs (AMD EPYC, Intel Xeon).", "levels of the glass in our DFT code, once with HSE06 and twice with dielectric-dependent PBE0, 6 runs (104 atoms): 281 to 527 s each on 16 vCPUs (AMD EPYC, Intel Xeon).", "melt and quench of the film with PET-MAD, 16 runs (129 atoms): 1,978 to 2,831 s each on 4 vCPUs (AMD EPYC).", "relaxation of the sheet on the film with PET-MAD and D3, 16 runs (165 atoms): 422 to 698 s each on 4 vCPUs (AMD EPYC).", "r²SCAN+rVV10 relaxation of the stack in our DFT code, 15 runs (165 atoms): 76 to 164 s each on 16 vCPUs (AMD EPYC, Intel Xeon).", "r²SCAN+rVV10 relaxation of the stack in our DFT code, with no result as it stopped with an error, 2 runs: 243 to 334 s each on 16 vCPUs (AMD EPYC)."]}